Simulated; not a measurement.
{"formula": "Mn2VI6", "space_group": "C2/m", "property": "refractive index and optical absorption", "method": {"name": "r²SCAN+U+rVV10 by independent particles, moved to HSE06's gap, without excitons, local fields, phonons or spin–orbit coupling", "program": "dft", "known_error": "We have no test on magnets, and in our tests on 54 other crystals with direct gaps over 1.2 eV, it missed the refractive index measured below the gap by 3% on average."}, "notes": ["In a magnet one shift for all transitions is crude, and those within an ion's own shell, which colour many such crystals, are missing. Local fields would lower the index and the absorption most for light polarised perpendicular to its layers. In our tests on four layered semiconductors, that index less the one within the layers was 0.2 to 0.6 too high, so a large birefringence may be half the real one, and a small one many times too small or of the wrong sign. If p, d or f levels of I form a band edge, spin–orbit coupling mixes them, which can brighten a weak or forbidden transition, though not one that parity forbids, and can shrink the spread between polarisations.", "The onsets share the error of HSE06's gap. In our tests on 44 magnetic insulators of 3d metals, HSE06 missed the measured gap, mostly an edge of absorption, by 0.7 eV on average, and was usually too wide.", "The remaining notes are on the crystal's structure and ground state.", "In our tests on five chlorides and bromides, the gap in r²SCAN with a U was up to 1.5 eV too narrow.", "r²SCAN+U+rVV10 can choose the wrong magnetic order, or give one to a crystal that really has none."], "structure": {"cell": {"a": 18.102, "b": 4.13, "c": 8.343, "beta": 104.02}, "sites": [["Mn", "4i", 0.3332, 0, 0.667], ["V", "2a", 0, 0, 0], ["I", "4i", 0.1633, 0, 0.0853], ["I", "4i", 0.1675, 0, 0.5802], ["I", "4i", 0.4988, 0, 0.7603]], "relaxed_in": "r²SCAN+U+rVV10 (U = 1.7 eV on Mn and 1 eV on V)", "starting_structure": "a calculated one from the Alexandria database"}, "values": {"refractive_index_at_long_wavelengths": 2.17, "electronic_permittivity": 4.71, "refractive_index_at_589_nm": 2.26, "refractive_index_at_589_nm_by_polarisation": {"at 36° from c": 2.2, "along b": 2.28, "at 50° from a": 2.28}, "birefringence_at_long_wavelengths": 0.067, "birefringence_at_589_nm": 0.082, "abbe_number": 19, "onset_of_direct_absorption_at_1_per_μm_eV": 3.55, "onset_above_band_gap_eV": 0.5, "onset_of_direct_absorption_at_10_per_μm_eV": 4.4, "direct_absorption_at_589_nm_per_μm": 0, "efficiency_of_an_ideal_solar_cell_0.5_μm_thick_by_direct_absorption_percent": 0.9}, "ground_state": {"method": "r²SCAN+U+rVV10", "program": "dft", "energy_above_hull_meV_per_atom": 0, "magnetic_order": "antiferromagnetic"}, "notes_on_the_results": {"notes": ["Every transition is moved up by 0.53 eV, which makes the least direct gap 3.11 eV, as in HSE06. The band gap in HSE06 is 3.05 eV, and without phonons nothing is absorbed between the two.", "The transition across r²SCAN+U+rVV10's least direct gap is forbidden or nearly so: its Kane energy 2|p|²/m is under 0.01 eV. The first transition at that point whose mean Kane energy is 1 eV or more lies 1.29 eV higher.", "Direct absorption that is under 1 per μm, but can still matter in a thick piece, begins at the least direct gap of 3.11 eV.", "Some polarisation reaches 1 per μm at 3.53 eV, and at 3.68 eV all of them do, a spread of 0.14 eV. The first polarisation lies along c and the last at 8° from a, 71° apart.", "Up to 10 eV, the mean ε₂, smoothed by 0.1 eV, has peaks of 6.8 at 6.1 eV, 7.4 at 7.4 eV and 5.6 at 9.3 eV.", "Sunlight (AM1.5G) offers 1.6 mA/cm² above the band gap of 3.05 eV, of which a film 500 nm thick on a mirror, with no reflection at its front, absorbs 0.4 by direct transitions. With only the radiative loss of a perfect absorber with that gap, a film's efficiency would be 0.9%."]}, "run_times": {"this_property": ["HSE06 single point with band energies (18 atoms, 24 k-points, bands at 3 k-points, spin-polarised): 67 s on 32 vCPUs (Intel Xeon).", "r²SCAN+U+rVV10 single point with independent-particle optics (18 atoms, 81 k-points, 279 bands, k·p interpolation between the k-points, spin-polarised): 7.5 min on 16 vCPUs (Intel Xeon).", "r²SCAN+U+rVV10 single point with independent-particle optics (18 atoms, 81 k-points, 1 k-point for the optics, 73 empty bands, spin-polarised): 1.7 min on 16 vCPUs (Intel Xeon).", "Together these used 3.0 vCPU-hours."]}}